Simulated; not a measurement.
{"formula": "Sc3ZrBi2", "space_group": "P-4m2", "property": "Bader charges", "method": {"name": "r²SCAN, with Bader's analysis of the density", "program": "our DFT code", "known_error": "In our tests on over 100 crystals, our DFT code's and VASP's mean charges of an element differed by 0.01 e in the median, and by about 0.3 e at most, in perchlorates, where our DFT code's match a calculation with all the electrons."}, "notes": ["Sites are numbered by element in the order of the structure's list, and are given only where an element's atoms differ by 0.05 e or more.", "A Bader charge is not an oxidation state: in a salt it's usually smaller, and in an alloy it also counts how the atoms share the space.", "Our own script averages the atoms' charges, and gives any maximum of the density on a bond between two like atoms of a non-metal or metalloid to those atoms.", "Electrons between the atoms, as in an electride, count as an atom's unless the density has a maximum there.", "The values leave out spin–orbit coupling.", "The remaining notes are on the crystal's structure and ground state.", "r²SCAN can give a metal moments that are too large, or that the real one lacks, and can choose the wrong order."], "caution": "The crystal's structure or ground state is in some doubt; see the notes after the results.", "values": {"mean_charges_e": {"Sc": 1.28, "Zr": 0.0, "Bi": -1.92}, "charges_of_unlike_sites_e": {"Sc1": 1.13, "Sc2": 1.35}, "mean_basin_volumes_Å3": {"Sc": 14.1, "Zr": 25.1, "Bi": 39.9}}, "structure": {"cell": {"a": 4.291, "c": 7.983}, "sites": [["Sc", "1a", 0, 0, 0], ["Sc", "2g", 0, 0.5, 0.3402], ["Zr", "1b", 0.5, 0.5, 0], ["Bi", "2g", 0, 0.5, 0.7159]], "relaxed_in": "r²SCAN", "starting_structure": "a calculated one from the Alexandria database"}, "ground_state": {"method": "r²SCAN", "program": "our DFT code", "energy_above_hull_meV_per_atom": 20, "magnetic_order": "antiferromagnetic", "kind_of_order_is_decided_in_this_method": false}, "notes_on_the_results": {"notes": ["The remaining notes are on the crystal's structure and ground state.", "The magnetic order is undecided, since the lowest states are too close to rank with confidence."]}, "run_times": {"this_property": ["Our DFT code, r²SCAN single point with Bader charges, 2 runs (12 atoms, 288 k-points, spin-polarised): 46 to 47 s each on 16 vCPUs (AMD EPYC)."]}}